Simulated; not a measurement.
{"formula": "V12CoGe3", "space_group": "Pmmm", "property": "relaxed structure and formation energy", "method": {"name": "r²SCAN", "program": "dft", "known_error": "On magnetic metals in our tests, it missed measured formation enthalpies by 0.08 eV per atom and volumes by 2% on average. Its competing phases and elements may have used any of our builds. Put on one zero, their energies agreed within 0.13 meV per atom in nine of ten, but about one magnetic run in fifty ended in another state."}, "notes": ["A learned potential took the relaxation's first steps, and DFT finished it. No distortion of lower symmetry was looked for, except any that an order of spins or orbitals brings, so the crystal may be unstable against one.", "The hull is built from a list of measured and predicted phases of these elements, in the same method. Most of those were relaxed by a learned potential and then loosely by DFT, which in a few left the potential's cell as it was.", "In our tests the cohesive energies of 22 transition metals missed by 0.4 eV per atom on average, and a compound carries its elements' errors in proportion.", "The states at the Fermi level are averaged over about 0.1 eV.", "A label such as V1 counts that element's sites, in the structure's order.", "The formation energy is relative to bcc V, ferromagnetic fcc Co (lower in r²SCAN than its usual form) and diamond Ge.", "Our list of phases has no other structure of this formula, so none was compared.", "r²SCAN puts the magnetic metals Cr, Fe and Co too low in energy beside many of their compounds, so one that has been made can seem unstable, most of all where that element is among its competing phases. In our tests, the formation energies of CoSb, Co₂P, Zr₂Co, HfCo₂, FeGe, FeSi and Cr₃Si lay about 0.1 to 0.2 eV per atom above measured ones, but those of Pt's alloys with Cr or Fe (CrPt₃, FePt, FePt₃ and Fe₃Pt) lay about as far below."], "caution": "Some of these results are doubtful; see the notes after them.", "structure": {"cell": {"a": 4.695, "b": 4.714, "c": 9.422}, "sites": [["V", "2m", 0, 0.2561, 0], ["V", "2n", 0, 0.2452, 0.5], ["V", "2s", 0.5, 0, 0.1159], ["V", "2s", 0.5, 0, 0.3696], ["V", "4x", 0.2531, 0.5, 0.2452], ["Co", "1f", 0.5, 0.5, 0], ["Ge", "1h", 0.5, 0.5, 0.5], ["Ge", "2q", 0, 0, 0.25]], "relaxed_in": "r²SCAN", "before_relaxation": {"source": "a guess, made by putting other elements into a known structure and scaling its cell", "space_group": "Pmmm", "cell": {"a": 4.695, "b": 4.703, "c": 9.437}, "sites": [["V", "2m", 0, 0.251, 0], ["V", "2n", 0, 0.2457, 0.5], ["V", "2s", 0.5, 0, 0.12], ["V", "2s", 0.5, 0, 0.3698], ["V", "4x", 0.2499, 0.5, 0.2502], ["Co", "1f", 0.5, 0.5, 0], ["Ge", "1h", 0.5, 0.5, 0.5], ["Ge", "2q", 0, 0, 0.2519]]}}, "values": {"formation_energy_eV_per_atom": -0.315, "energy_above_hull_meV_per_atom": 14, "cohesive_energy_eV_per_atom": 4.84, "band_gap_eV": 0.0, "states_at_fermi_level_per_eV_per_atom": 1.04, "unenhanced_sommerfeld_coefficient_mJ_per_K2_per_mol_of_atoms": 2.44, "density_g_per_cm3": 7.07, "volume_Å3_per_atom": 13.04, "magnetic_order": "antiferromagnetic", "kind_of_order_is_decided_in_this_method": true, "net_moment_μB_per_formula_unit": 0.0, "dimensions_of_bonding": 3, "is_polar": false, "nearest_neighbours_Å": {"V–V": 2.18, "V–Co": 2.59, "V–Ge": 2.6}, "neighbours": {"V1 and V3": "10 V (2 at 2.18 to 2.41 and 8 at 2.84 to 2.90 Å), 2 Co at 2.60 to 2.61 Å and 2 Ge at 2.65 to 2.67 Å", "V2 and V4": "10 V (2 at 2.31 to 2.46 and 8 at 2.88 to 2.94 Å) and 4 Ge at 2.60 to 2.66 Å", "V5": "10 V (2 at 2.32 to 2.38 and 8 at 2.84 to 2.94 Å), 1 Co at 2.59 Å and 3 Ge (2 at 2.64 and 1 at 2.67 Å)", "Co": "12 V (4 at 2.59, 4 at 2.60 and 4 at 2.61 Å) [distorted icosahedron]", "Ge1 and Ge2": "12 V at 2.60 to 2.67 Å [icosahedron]"}, "lowest_mixture_of_other_formulas": [{"formula": "V3Ge", "space_group": "Pm-3n", "share_of_atoms": 0.75, "formation_energy_eV_per_atom": -0.384, "structure_is_from": "the Materials Project"}, {"formula": "V3Co", "space_group": "Pm-3n", "share_of_atoms": 0.25, "formation_energy_eV_per_atom": -0.16, "structure_is_from": "the Materials Project"}], "energy_above_that_mixture_meV_per_atom": 14}, "notes_on_the_results": {"notes": ["Only some starts reach its moments, and DFT often gives such a metal moments that the real one lacks, so this one's may not be real."]}, "run_times": {"relaxation_and_ground_state": ["The learned potential PET-OMat, first guess at the structure, which DFT may not use (16 atoms): 14 s on 4 vCPUs (Intel Xeon).", "r²SCAN single point, 6 runs (16 atoms): from 21 s (280 k-points, light settings) to 31 s (48 k-points, spin-polarised) on 4 vCPUs (AMD EPYC), summing to 2.5 min.", "r²SCAN single point, 21 runs: from 14 s (16 atoms, 216 k-points, spin-polarised, light settings) to 95 s (32 atoms, 224 k-points, spin-polarised) on 16 vCPUs, summing to 12 min.", "r²SCAN relaxation, 3 runs (5 steps): from 13 s (16 atoms, 180 k-points) to 94 s (32 atoms, 98 k-points, spin-polarised) on 16 vCPUs (AMD EPYC), summing to 2.1 min.", "r²SCAN single point with band energies (32 atoms, 224 k-points, bands at 134 k-points, spin-polarised): 2.6 min on 16 vCPUs (AMD EPYC).", "Together these used 4.5 vCPU-hours."]}}